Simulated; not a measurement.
{"formula": "Lu2Ge2O7", "space_group": "P-1", "property": "point defect", "of": {"defect": "interstitial H"}, "method": {"name": "DD-RSH-CAM supercell at one k-point, with the atoms held where r²SCAN left them after a search in PBEsol, and corrected for its size", "program": "VASP 6.6.1, with our DFT code for the band gap and the permittivities, and pydefect 0.10.1 for the correction", "known_error": "Hydrogen's levels were 0.13 eV from measured ones on average in eight semiconductors, though in wide gaps it came out deep where a shallow state is also seen."}, "notes": ["Charges from +1 to −1 were calculated, in a supercell of 88 atoms whose images lie 9.9 Å apart. There, at one mean-value k-point, away from Γ, VASP relaxed eleven defect structures with PBEsol, and then, with r²SCAN, the best at each charge that the defect held. A relaxation stops, often at its first step in the second functional, once it is predicted to gain under 4 meV more in the first or 8 meV in the second, and that gain is counted. One that runs out of steps may have up to 50 meV left. The size correction (after Kumagai and Oba) uses a static permittivity of 11.0 to 14.9 by axis.", "VASP then ran DD-RSH-CAM on four of the defect's structures and on the perfect cell, with the atoms held. Those are the states that were stable in r²SCAN or might become so, and the hybrid hasn't tested any other charge. The valence-band top is the perfect cell's highest level, moved by r²SCAN's step from its k-point to the true top, and the gap of 6.9 eV is DD-RSH-CAM's by our DFT code. DD-RSH-CAM's share of exact exchange falls from 100% at short range to 27% at long range, which is the inverse of the crystal's electronic permittivity, and is half way between at 0.3 Å.", "Only its likeliest places were calculated, so a lower one may have been missed. Only the nearest neighbours are listed, so longer bonds may be left out.", "In our tests on nine oxides of Zn, Cd or main-group metals, DD-RSH-CAM's gap was always wider than the measured one, by 0.7 eV on average. So this gap may be too wide, and levels may lie nearer one edge or both than is given.", "The remaining notes are on the crystal's structure and ground state.", "The gap in r²SCAN is typically 20 to 30% too narrow, by our tests."], "caution": "Some of these results are doubtful; see the notes after them.", "values": {"host_band_gap_eV": 6.91, "stable_charges": [1, -1], "transition_levels": [{"charges": "+1/-1", "above_valence_band_eV": 5.1, "below_conduction_band_eV": 1.81}]}, "structure": {"cell": {"a": 6.583, "b": 6.795, "c": 6.824, "alpha": 83.87, "beta": 63.16, "gamma": 82.19}, "sites": [["Lu", "2i", 0.2313, 0.4462, 0.2434], ["Lu", "2i", 0.2447, 0.8444, 0.8366], ["Ge", "2i", 0.2302, 0.9387, 0.3514], ["Ge", "2i", 0.298, 0.3336, 0.7299], ["O", "2i", 0.0385, 0.9008, 0.6403], ["O", "2i", 0.1369, 0.1613, 0.9271], ["O", "2i", 0.1435, 0.4632, 0.5959], ["O", "2i", 0.2555, 0.7657, 0.1692], ["O", "2i", 0.3516, 0.5114, 0.87], ["O", "2i", 0.3921, 0.1442, 0.2453], ["O", "2i", 0.4481, 0.7937, 0.4518]], "relaxed_in": "r²SCAN", "starting_structure": "a calculated one from the Open Quantum Materials Database"}, "ground_state": {"method": "r²SCAN", "program": "our DFT code", "energy_above_hull_meV_per_atom": 46, "magnetic_order": "none"}, "notes_on_the_results": {"notes": ["As the Fermi level rises through the gap, the defect's charge goes from +1 to −1. (+1/−1) lies 5.10 eV above the valence-band top and 1.81 eV below the conduction-band bottom. It takes more than one electron at once (negative U), and there the charge 0 lies 1.47 eV higher.", "Counting from the valence-band top, the study from r²SCAN's energies, in HSE06's gap of 5.3 eV, has (+1/−1) at 3.64 eV. That puts (+1/−1) 1.66 eV below HSE06's conduction-band bottom.", "At a charge of +1, it has 1 O at 1.00 Å. At a charge of −1, it has 1 Ge at 1.61 Å and 1 Lu at 2.12 Å, and one O atom has moved 1.9 Å away from it.", "At a charge of −1, DD-RSH-CAM leaves a force of 1.1 eV/Å, net of any in the perfect cell, on an atom, so that state might gain up to some tenths of an eV by relaxing.", "The remaining notes are on the crystal's structure and ground state.", "The crystal's relaxation began in space group P1 with 22 atoms in the primitive cell, and ended within 0.03 Å of the higher symmetry of space group P-1.", "The crystal lies 46 meV per atom above another structure of this formula, one built by analogy with a form of Ho₂Ge₂O₇, in space group Fd-3m.", "Another structure of this formula, a measured one (COD 1563634) in space group P4_12_12, lies 28 meV per atom below the crystal."]}, "run_times": {"this_property": ["Our DFT code, r²SCAN DFPT permittivity and Born charges with their ground state (22 atoms, 36 k-points, further k-points of its own for the field's response): 48 s on 16 vCPUs (Intel Xeon).", "Our DFT code, RPA@r²SCAN dielectric matrix at one q-point with its ground state (22 atoms, 4 k-points, 1,124 empty bands, 150 eV screening cutoff): 52 s on 16 vCPUs (Intel Xeon).", "Our DFT code, DD-RSH-CAM single point (22 atoms, 3×3×3 k-mesh): 3.5 min on 16 vCPUs (Intel Xeon).", "Our DFT code, DD-RSH-CAM's screened stand-in single point with band energies (22 atoms, 3×3×3 k-mesh, bands at 1 k-point): 2.5 min on 16 vCPUs (Intel Xeon).", "Our DFT code, r²SCAN single point (22 atoms, 36 k-points): 20 s on 4 vCPUs (AMD EPYC).", "Our DFT code, r²SCAN single point (22 atoms, 180 k-points): 25 s on 16 vCPUs (AMD EPYC).", "Our DFT code, HSE06 single point with band energies (22 atoms, 3×3×3 k-mesh, bands at 1 k-point): 1.9 min on 16 vCPUs (AMD EPYC).", "Our DFT code, r²SCAN single point with band energies (22 atoms, 80 k-points, bands at 4 k-points): 16 s on 16 vCPUs (AMD EPYC).", "Our DFT code, r²SCAN DFPT Γ-point phonons, permittivity and Born charges with their ground state (22 atoms, 36 k-points, further k-points of its own for the field's response): 54 s on 16 vCPUs (AMD EPYC).", "pydefect, finite-size charge corrections, 17 runs: 2 to 3 s each on 4 vCPUs, summing to 36 s.", "Its runs, timed or not, include those on the perfect crystal, and the semilocal search for the defect's structures."]}}